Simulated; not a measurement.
{"formula": "SrB6", "space_group": "Pm-3m", "property": "relaxed structure and ground state", "method": {"name": "SCAN", "program": "VASP 6.6.1", "in_general": "The crystal is relaxed with density functional theory in VASP, a plane-wave PAW code, using SCAN, a meta-GGA functional, with spin. DFT starts from a learned potential's guess (PET-MAD or PET-OMat) where that lies near the starting structure, and from the starting structure too where the guess goes far. A few collinear magnetic orders are tried wherever a moment survives, and the relaxation keeps the starting symmetry unless such an order lowers it. All this is at 0 K, for perfectly ordered crystals, without zero-point energy, spin–orbit coupling, a Hubbard U or long-range dispersion forces. VASP gives the energies, forces and stresses, and our own optimiser moves the atoms and the cell, with the stress corrected for the finite cutoff."}, "structure": {"cell": {"a": 4.175}, "sites": [["Sr", "1a", 0, 0, 0], ["B", "6f", 0.203, 0.5, 0.5]], "relaxed_in": "SCAN", "starting_structure": "a measured one from the Crystallography Open Database", "before_relaxation": {"space_group": "Pm-3m", "cell": {"a": 4.19}, "sites": [["Sr", "1a", 0, 0, 0], ["B", "6f", 0.207, 0.5, 0.5]]}}, "values": {"volume_Å3_per_atom": 10.4, "density_g_per_cm3": 3.48, "formation_energy_eV_per_atom": -0.5, "band_gap_eV": 0.0, "magnetic_order": "none"}, "measured": ["Measured at an unlisted temperature: a = 4.190 Å (Wyckoff, The Structure of Crystals, supplement to the second edition, 1935; COD 5910016). Cells that old were often given in kX units, and so may be 0.2% too short. The relaxed volume is 1.1% smaller. In the measured cell, the relaxed fractional coordinates put every atom within 0.02 Å of its measured place."], "notes_on_the_results": {"notes": ["Relaxed SrB₆: space group Pm-3m, 7 atoms in the primitive cell, 10.40 Å³ per atom, 3.48 g/cm³", "Neighbours: Sr has 24 B at 3.07 Å. B has 5 B (1 at 1.70 and 4 at 1.75 Å) and 4 Sr at 3.07 Å.", "Formation energy: −0.500 eV per atom, from fcc Sr (space group Fm-3m, ferromagnetic in SCAN, unlike the real metal) and α-rhombohedral B (space group R-3m).", "Magnetism: no moments survive from a start with parallel spins.", "Band gap (SCAN): none, or under 0.05 eV, as the valence and conduction bands touch or nearly do. They are at most 0.01 eV apart, and the search goes no further. The density of states at the Fermi level, averaged over about 0.1 eV, is under 0.02 per eV per atom."]}, "run_times": {"this_calculation": ["The learned potential PET-MAD, first guess at the structure, which DFT may not use (7 atoms): 11 s on 4 vCPUs (Intel Xeon).", "VASP, SCAN single point, 2 runs (7 atoms): 32 s (54 k-points, spin-polarised, light settings) and 50 s (686 k-points) on 4 vCPUs (AMD EPYC).", "The learned potential PET-OMat, finite-difference Hessian to precondition DFT's relaxation, 2 runs (7 atoms): 10 to 11 s each on 4 vCPUs (AMD EPYC).", "VASP, SCAN relaxation, 2 runs (7 atoms, 3 steps): 71 s (128 k-points) and 86 s (256 k-points) on 4 vCPUs (AMD EPYC).", "VASP, SCAN single point with band energies (7 atoms, 686 k-points, bands at 290 k-points): 3.1 min on 4 vCPUs (AMD EPYC).", "Together these used 30 vCPU-minutes."]}}